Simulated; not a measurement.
{"formula": "ZrAgSn2", "space_group": "P4/nmm", "property": "electric field gradients and quadrupole couplings", "method": {"name": "r²SCAN", "program": "dft", "known_error": "In our tests on 74 crystals, 83 quadrupole couplings of various elements lay typically 10% from the measured ones, and within 25% four times in five, though small ones can be far off."}, "notes": ["The gradients are for atoms at rest. Vzz is the tensor's principal value of largest size. A coupling is the size of eQVzz/h, for the isotope's tabulated quadrupole moment Q (Stone, IAEA, INDC(NDS)-0833, 2021). A site's number counts its element's sites in the structure's order.", "Spin–orbit coupling is left out, which can move the gradients at and beside Sn. In our tests it moved some heavy elements' by next to nothing, and Bi's in Bi₂Se₃ by over half."], "caution": "Some of these results are doubtful; see the notes after them.", "values": {"sites": {"Zr": {"Vzz_1e21_V_per_m2": -0.33, "asymmetry": 0.0, "Vzz_axis": "along c", "isotope": "91Zr", "quadrupole_coupling_size_MHz": 1.4, "highest_NQR_line_MHz": 0.42}, "Ag": {"Vzz_1e21_V_per_m2": -0.57, "asymmetry": 0.0}, "Sn1": {"Vzz_1e21_V_per_m2": -13.8, "asymmetry": 0.0}, "Sn2": {"Vzz_1e21_V_per_m2": 20.0, "asymmetry": 0.0}}}, "structure": {"origin_choice": 2, "cell": {"a": 4.176, "c": 9.896}, "sites": [["Zr", "2c", 0.25, 0.25, 0.2659], ["Ag", "2a", 0.75, 0.25, 0], ["Sn", "2b", 0.75, 0.25, 0.5], ["Sn", "2c", 0.25, 0.25, 0.8031]], "relaxed_in": "r²SCAN", "starting_structure": "a calculated one from the Open Quantum Materials Database"}, "ground_state": {"method": "r²SCAN", "program": "dft", "energy_above_hull_meV_per_atom": 18, "magnetic_order": "none"}, "notes_on_the_results": {"notes": ["At Ag, Sn1 and Sn2, a coarser mesh of k-points may change the gradient by up to a quarter, or by 0.04 × 10²¹ V/m² where it is small."]}, "run_times": {"this_property": ["r²SCAN single point with electric field gradients (8 atoms, 2,352 k-points): 14 s on 16 vCPUs (AMD EPYC).", "r²SCAN single point with electric field gradients (8 atoms, 1,152 k-points): 27 s on 4 vCPUs (AMD EPYC).", "Together these used 5.5 vCPU-minutes."]}}